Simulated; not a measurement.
{"formula": "Ba2Zn(BO3)2", "space_group": "R-3m", "property": "large polarons", "method": {"name": "r²SCAN, by Fröhlich's model and Feynman's solution of it, from the band masses, the Born charges and the vibrations at Γ", "program": "dft", "known_error": "In our tests on six simple semiconductors and halides, the electrons' coupling lay within 20% of the value that follows from measurements in five (listed by Devreese, arXiv:cond-mat/0004497) and was half of it in CuCl (whose measured phonon we took from memory), and holes, edges of d or f bands and compounds of Pb, Bi or Po weren't tested."}, "notes": ["Masses are in electron masses, at the polar phonons' energy from each band edge, and α is the Fröhlich coupling. The model leaves out short-range forces, which can trap a carrier whatever its α.", "The remaining notes are on the crystal's structure and ground state.", "The gap in r²SCAN is typically 20 to 30% too narrow, by our tests."], "caution": "The crystal's structure or ground state is in some doubt; see the notes after the results.", "values": {"electron_frohlich_coupling": 2.42, "electron_polaron_binding_meV": 132, "electron_polaron_mass_m_e": 0.76, "hole_frohlich_coupling": 4.74, "hole_polaron_binding_meV": 258, "hole_polaron_mass_m_e": null, "mean_longitudinal_polar_phonon_meV": 53}, "structure": {"cell": {"a": 5.361, "c": 16.569}, "sites": [["Ba", "6c", 0, 0, 0.2239], ["Zn", "3a", 0, 0, 0], ["B", "6c", 0, 0, 0.4107], ["O", "18h", 0.1493, 0.8507, 0.5893]], "relaxed_in": "r²SCAN", "starting_structure": "a calculated one from the Open Quantum Materials Database"}, "ground_state": {"method": "r²SCAN", "program": "dft", "energy_above_hull_meV_per_atom": 22, "magnetic_order": "none"}, "notes_on_the_results": {"notes": ["ε∞ is 3.46 and ε₀ is 13.1, and 1/ε∞ − 1/ε₀, as a mean over directions, is 0.213. The longitudinal polar modes that screen most lie between 39 and 161 meV. One mean stands for them only roughly.", "Electrons, at Γ: the conductivity mass is 0.47, and α uses ⟨√m⟩² = 0.46. Summed over the polar modes, α is 2.42, and with a mean phonon of 53 meV the length √(ħ/2mω) is 12.5 Å. The polaron is bound by 132 meV, and its mass is 0.76.", "Holes, at Γ: the conductivity mass is 1.6, and α uses ⟨√m⟩² = 1.7. Summed over the polar modes, α is 4.74, and with a mean phonon of 51 meV the length √(ħ/2mω) is 6.7 Å. The polaron is bound by 258 meV, and its mass is 6.4. With the band's anisotropy, the coupling adds to the polaron's mass, to first order, as α = 5.34 would in a round band. By direction and band, the masses run from about 1.0 to 5.5 or more, so one mass stands for them only roughly. The band is no ellipsoid, and by a rough estimate its warping could change the polaron's mass by over a fifth. So the polaron's mass counts as no value.", "Each band within 0.12 eV of an edge is calculated out to 0.4 Å⁻¹ from it, and interpolated smoothly between the calculated directions. The conductivity mass is from the carriers' mean squared speed in those bands, by Boltzmann's weights. Their kT is set to two fifths of the phonons' energy, so that a parabolic band's current would be carried at that energy.", "For the coupling and the range of masses, a band is taken as a parabola in each direction, which understates α and the polaron's mass where it flattens further out. Where it doesn't reach the phonons' energy, the parabola is fitted where it comes nearest to that, and is rough. In the coupling, a split-off band counts by its Boltzmann factor at 300 K, or is left out if it's over 0.04 eV away and flat in some direction. A polaron's mass is the conductivity mass times the factor that Feynman's whole solution gives for the ellipsoid that best fits its band.", "The remaining notes are on the crystal's structure and ground state.", "The crystal lies 22 meV per atom above another structure of this formula, in space group Pca2_1."]}, "run_times": {"this_property": ["r²SCAN DFPT Γ-point phonons, permittivity and Born charges with their ground state (11 atoms, 108 k-points, further k-points of its own for the field's response): 16 s on 16 vCPUs (AMD EPYC).", "r²SCAN single point with band energies (11 atoms, 108 k-points, bands at 56 k-points): 17 s on 4 vCPUs (Intel Xeon).", "Together these used 5.4 vCPU-minutes."]}}